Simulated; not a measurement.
{"formula": "SrCu2S2", "space_group": "I4/mmm", "property": "spin–orbit splittings at the band edges", "method": {"name": "r²SCAN with spin–orbit coupling", "program": "dft", "known_error": "In our tests on 11 semiconductors with no atom heavier than tellurium, r²SCAN's split-off energies were typically 5% under the measured ones (in Carrier and Wei, arXiv:cond-mat/0403409), while its gaps are usually too narrow, and its spin splittings have had only one test against measurement (Sakano et al., arXiv:1205.3005)."}, "notes": ["The bands, and so the gap, were made self-consistent with spin–orbit coupling, with no atom moved.", "The crystal has an inversion, which with time reversal keeps every level twofold, so no band's spins are split.", "Coordinates of k are in the reciprocal axes of the conventional cell.", "The remaining notes are on the crystal's structure and ground state.", "r²SCAN puts Cu's and Ag's filled d levels too high, so such a compound's gap is typically 0.6 to 1.1 eV too narrow, and can close."], "caution": "The crystal's structure or ground state is in some doubt; see the notes after the results.", "values": {"r²SCAN_gap_without_the_coupling_eV": 1.36, "r²SCAN_gap_with_the_coupling_eV": 1.35, "valence_top_at": "near k = (0.11, 0.11, 1)", "conduction_bottom_at": "Γ", "valence_spin_splitting_meV": 0, "valence_spin_splitting_coefficient_α_eV_Å": 0, "conduction_spin_splitting_meV": 0, "conduction_spin_splitting_coefficient_α_eV_Å": 0}, "structure": {"cell": {"a": 3.772, "c": 12.515}, "sites": [["Sr", "2a", 0, 0, 0], ["Cu", "4d", 0, 0.5, 0.25], ["S", "4e", 0, 0, 0.3671]], "relaxed_in": "r²SCAN", "starting_structure": "a calculated one from the Open Quantum Materials Database"}, "ground_state": {"method": "r²SCAN", "program": "dft", "energy_above_hull_meV_per_atom": 59, "magnetic_order": "none"}, "notes_on_the_results": {"notes": ["Without the coupling, neither edge is a threefold level that lies clear of the other bands, so no split-off energy is given.", "The remaining notes are on the crystal's structure and ground state.", "Another structure of this formula, one built by analogy in space group Pnma, lies 47 meV per atom below the crystal."]}, "run_times": {"this_property": ["r²SCAN+SOC single point with band energies (5 atoms, 100 k-points, with a search for the band edges over many further k-points): 11 s on 16 vCPUs (Intel Xeon)."]}}